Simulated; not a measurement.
{"formula": "SrGa2H2", "space_group": "P-3m1", "property": "orbital make-up of the electronic states", "method": {"name": "r²SCAN, with Löwdin's projections of the states", "program": "our DFT code", "known_error": "In our tests on 61 crystals, our DFT code and VASP agreed within 0.05 eV on a centre and 1 point on a share nine times in ten, but another choice of orbitals often changes a share by 10 to 60% of itself, and typically moves a centre by 0.1 eV, or by 0.3 for an early metal's d and 0.7 for a metal's p."}, "notes": ["Our DFT code projects the states on free atoms' orbitals, made orthogonal by Löwdin's method, and our own script averages over energy, so counts and shares are approximate.", "A shell's centre is the mean energy of the middle 80% of its filled states, over all its element's atoms, and its marks are the means around their 10% and 90% points. Its count includes its share of the bonds, so a formally empty shell has one too.", "Energies are from the Fermi level, and states are counted down to −12 eV, or −17 for Ga 4s and Ga 4p. A shell may have gaps between its marks, so its centre is a mean and needn't be a level. Weight in a distant band can pull a mark far out, and the centre too.", "Densities of states are of both spins, and are converged to about 5%, except beside narrow peaks and in dips. Those at the Fermi level are averaged over about 0.1 eV, so beside a steep edge they take in its tail.", "The rest of the states lies in shells that aren't named, such as most elements' outer s, or in no orbital, as between the atoms. Most metals' empty p shells aren't projected on, so their neighbours' counts and shares take in part of that weight.", "The empty d shell of Sr is projected on for the shares, and not for the counts.", "The d shell of Sr is wide enough to take in part of the neighbours' states, so its weight at the Fermi level can be too high."], "values": {"filled_shells": {"Ga 4s": {"electrons_per_atom": 1.1, "centre_eV": -7.38, "lower_mark_eV": -9.8, "upper_mark_eV": -3.1}, "Ga 4p": {"electrons_per_atom": 2.4, "centre_eV": -3.45, "lower_mark_eV": -7.8, "upper_mark_eV": -1.3}, "H 1s": {"electrons_per_atom": 1.2, "centre_eV": -5.46, "lower_mark_eV": -8.7, "upper_mark_eV": -3.0}}, "states_at_the_fermi_level_per_eV_per_atom": 0.033, "mean_states_per_eV_per_atom_in_ranges_from_the_fermi_level": {"−1.5 to 0 eV": 0.1, "−0.3 to 0 eV": 0.02, "0 to 0.3 eV": 0.042, "0 to 1.5 eV": 0.14}, "shares_at_the_fermi_level_percent": {"Ga 4p": 53, "Sr 4d": 42, "H 1s": 2, "Ga 4s": 1, "the rest": 2}, "states_at_the_fermi_level_per_eV_per_atom_of_its_element": {"Sr 4d": 0.07, "Ga 4s": 0.001, "Ga 4p": 0.044, "H 1s": 0.002}}, "structure": {"cell": {"a": 4.375, "c": 4.722}, "sites": [["Sr", "1a", 0, 0, 0], ["Ga", "2d", "1/3", "2/3", 0.4636], ["H", "2d", "1/3", "2/3", 0.1089]], "relaxed_in": "r²SCAN", "starting_structure": "a measured one, of the deuterated compound, from the Crystallography Open Database"}, "ground_state": {"method": "r²SCAN", "program": "our DFT code", "energy_above_hull_meV_per_atom": 0, "magnetic_order": "none"}, "notes_on_the_results": {"notes": ["Within 1.5 eV of the Fermi level the density of states, per eV and atom and averaged over about 0.1 eV, is highest (0.25) at the upper end of that range. Within 1.5 eV of the Fermi level it is lowest (0.019) at −0.15 eV."]}, "run_times": {"this_property": ["Our DFT code, r²SCAN single point with density of states, 2 runs (5 atoms, 648 k-points, 4,046-point k-mesh for the density of states): 15 to 17 s each on 4 vCPUs (AMD EPYC).", "Of these, the runs added for the analysis of the shells (methods run: r²SCAN) used 60 vCPU-seconds.", "Of these, the runs added for the analysis of the Fermi level (methods run: r²SCAN) used 68 vCPU-seconds.", "A calculation may also rest on runs that weren't added for it."]}}